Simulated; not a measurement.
{"formula": "CaTm2S4", "space_group": "Pnma", "property": "Bader charges", "method": {"name": "r²SCAN, with Bader's analysis of the density", "program": "our DFT code", "known_error": "In our tests on ten compounds of lanthanides with 4f in the core, our DFT code's charge on the lanthanide was 0.03 to 0.08 e higher than VASP's, and no other element's differed by more."}, "notes": ["A Bader charge is not an oxidation state: in a salt it's usually smaller, and in an alloy it also counts how the atoms share the space.", "Our own script averages the atoms' charges, and gives any maximum of the density on a bond between two like atoms of a non-metal or metalloid to those atoms.", "The remaining notes are on the crystal's structure and ground state.", "Tm is calculated as trivalent, with its 4f electrons held in the core, so their moment and levels are left out. Its PAW file is pslibrary's, regenerated with an added f projector that was set by agreement with VASP.", "Tm's empty 4f level may really lie below the conduction band, and narrow the gap.", "The gap in r²SCAN is typically 20 to 30% too narrow, by our tests."], "values": {"mean_charges_e": {"Ca": 1.55, "Tm": 1.99, "S": -1.38}, "mean_basin_volumes_Å3": {"Ca": 13.5, "Tm": 14.4, "S": 29.5}}, "structure": {"cell": {"a": 12.822, "b": 3.846, "c": 12.989}, "sites": [["Ca", "4c", 0.1308, 0.25, 0.0833], ["Tm", "4c", 0.3528, 0.25, 0.2977], ["Tm", "4c", 0.393, 0.25, 0.9172], ["S", "4c", 0.0308, 0.25, 0.8815], ["S", "4c", 0.242, 0.25, 0.4737], ["S", "4c", 0.2827, 0.25, 0.7384], ["S", "4c", 0.4662, 0.25, 0.118]], "relaxed_in": "r²SCAN", "starting_structure": "a calculated one from the Materials Project"}, "ground_state": {"method": "r²SCAN", "program": "our DFT code", "energy_above_hull_meV_per_atom": 0, "magnetic_order_without_4f_moments": "none"}, "run_times": {"this_property": ["Our DFT code, r²SCAN single point with Bader charges (28 atoms, 56 k-points): 20 s on 16 vCPUs (AMD EPYC)."]}}